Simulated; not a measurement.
{"formula": "CaPtGa", "space_group": "Pnma", "property": "optical response and colour of a metal", "method": {"name": "r²SCAN", "program": "dft", "known_error": "In our tests on 21 metals, its reflectance near 633 nm missed the measured one by 4 percentage points in the median, but by 19 to 28 in copper, TiN and AuAl₂, and in an earlier test by 38 in VN."}, "notes": ["The spectrum is that of independent particles, without local fields or spin–orbit coupling. The free electrons' damping isn't calculated, but taken as 0.1 eV. The transitions between bands are smeared by 0.1 eV, and their lifetimes, which would smooth peaks and dips, are left out.", "A reflectance is a flat surface's at normal incidence, and the colour is that of its mirror reflection in daylight. They and ε are means over polarisations. The film is free-standing and has that mean ε, and the sunlight is AM1.5G. The sphere is far smaller than the wavelength, and a value for a range is a mean over photon energy. The dip is the lowest clear local minimum from 390 to 750 nm, and its place is only rough.", "The lowest plasmon is taken as the first energy at which ε₁ rises through zero with an ε₂ under 2, or under 5 if that zero is sharp. The strongest peak of energy loss can lie far higher. Over 8 eV ε₁ often grazes zero, so the plasmon can be many eV wide, and another zero could have counted. Its energy hasn't been tested against measurement."], "values": {"unscreened_plasma_energy_of_free_electrons_eV": 4.37, "least_unscreened_plasma_energy_over_polarisations_eV": 3.43, "polarisation_of_plasmon_and_onset": "along b", "lowest_plasmon_eV": 12.12, "interband_onset_eV": null, "reflectance_percent": {"450 nm": 39, "550 nm": 55, "633 nm": 51, "650 nm": 52}, "permittivity_at_633_nm": {"ε1": -2.5, "ε2": 14}, "dip_in_reflectance": {"wavelength_nm": 460, "reflectance_percent": 39}, "interband_ε2": {"0.5 eV": 71, "0.75 eV": 40, "1 eV": 29, "1.25 eV": 20, "1.5 eV": 14, "2 eV": 14, "3 eV": 12, "5 eV": 6.1}, "plasmonic_quality_−ε1/ε2_at_633_nm": 0.18, "colour_CIELAB": {"L*": 78, "a*": -7, "b*": 12, "C*": 14}, "sunlight_absorbed_by_an_opaque_piece_percent": 39, "daylight_through_a_10_nm_film_percent": 33, "width_of_hyperbolic_range_eV": 0.0, "absorption_of_a_small_sphere_in_water_um2_per_um3": {"400 to 700 nm": 22, "700 to 1350 nm": 7.2}, "mean_interband_ε2_from_800_to_2500_nm": 31}, "structure": {"cell": {"a": 7.094, "b": 4.423, "c": 7.571}, "sites": [["Ca", "4c", 0.0133, 0.25, 0.1872], ["Pt", "4c", 0.294, 0.25, 0.8945], ["Ga", "4c", 0.163, 0.25, 0.575]], "relaxed_in": "r²SCAN", "starting_structure": "a measured one from the Crystallography Open Database"}, "ground_state": {"method": "r²SCAN", "program": "dft", "energy_above_hull_meV_per_atom": 0, "magnetic_order": "none"}, "notes_on_the_results": {"notes": ["The DFT code found the electrons' ground state again for the spectrum, with its own PAW datasets, at the structure that an earlier build had relaxed. The spectrum's ε₁ includes, at each photon energy, the part from the empty bands above those that are summed, and from the atoms' cores where their datasets allow that.", "The free electrons' plasma energy is 4.37 eV (4.3 along a, 5.2 along b and 3.4 along c). The plasmon is given for light polarised along b, where the crystal conducts best. That polarisation's ε₁ first rises through zero at 6.74 eV, but with an ε₂ of 3.4 that is too damped to count as a plasmon. With such a loss a zero counts only if its width is under a fifth of its energy, and this one's is 3.16 eV. The lowest zero that is sharp, or has little loss, is the plasmon at 12.12 eV.", "Up to 8 eV, the mean ε₂ of the transitions between bands has a local peak of 12 at 3.0 eV. For light polarised along b, the ε₂ of the transitions between bands is already over 1 at 0.3 eV, the lowest energy that is looked at, so no onset is given. A clear window, in which it stays under 1 just above the plasmon, is looked for only where the plasmon lies under 5 eV.", "At 633 nm, depending on the polarisation, it reflects 48% along a, 52% along b and 55% along c, a contrast of 7 points.", "Between 0.5 and 5 eV, a small sphere of it in water absorbs with its most prominent peak at 2.60 eV, where its cross-section for each volume is 34 μm² per μm³ and ε is −3.3 + 6.8i for the polarisation that absorbs most. By 5 eV that cross-section has risen further, to 74. The sphere's plasmon needs ε₁ near −3.5 and a small ε₂.", "From 6.31 eV to 8 eV, the highest that is looked at, ε₁ is negative for one polarisation and positive for another, and that is the widest of several such stretches. But to count as hyperbolic it has to be larger in size than ε₂ in both, and no such range is 0.05 eV wide. Within that stretch it comes nearest at 7.05 eV, where ε is 0.71 + 4.2i along a, 0.44 + 3.5i along b and −0.56 + 3.3i along c.", "ε₁ only grazes zero at the plasmon of 12.12 eV, so a small change in ε₁ would remove that crossing. At energies just above the plasmon it stays under 0.01, and it turns negative again at 12.13 eV. Its widest positive stretch after that is from 12.91 eV to the spectrum's end, at 24.00 eV."]}, "run_times": {"this_property": ["r²SCAN single point with independent-particle optics (12 atoms, 240 k-points, 112 empty bands, k·p interpolation between 120 of the k-points): 2.0 min on 16 vCPUs (Intel Xeon)."]}}